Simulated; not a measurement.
{"material": "YSi on GaN(10-10)", "family": "contacts to nitride semiconductors", "design": {"semiconductor": "GaN", "face": "(10-10)", "contact": "YSi"}, "name": "YSi on GaN(10-10)", "semiconductor": "GaN", "semiconductor_face": "(10-10)", "contact": "YSi", "contact_structure": "CrB type", "contact_space_group": "Cmcm", "spin": "none, so any magnetic order is left out", "terminating_element": null, "segregated_element": null, "method": "Periodic cells of alternating semiconductor and contact, each with two interfaces and its own orientation of the contact, which takes the strain. The learned potential PET-MAD chose each cell's endings and arrangement. Our DFT code then relaxed all but the semiconductor's middle in r²SCAN (PAW, 480 eV). A barrier joins r²SCAN's Fermi level to the bulk's HSE06 band edges through the electrostatic potential in that middle, with spin–orbit coupling in the valence edge. It and the interface energy are means of the cell's two interfaces. The interface energy is against the bulk semiconductor and the strained contact, whose strain energy is the learned potential's, at the chemical potentials given, which are in the middle of any range that is left free, and against the pure element for any added atoms. That with no reservoir has each cell at the potentials that favour it least, of those that the two crystals allow. A relaxation has settled once its forces are under 0.12 eV/Å and the next step promises under 0.03 eV, or once they are under 0.35 eV/Å and two steps have gained under 0.03 eV.", "check_against_measurements": {"summary": "This method failed its comparison with measurements on such contacts. Against published electron barriers of 13 contacts on GaN and AlN, it was 1.16 eV off (root mean square), though studies of n-type and p-type layers differ by more than that among themselves. Within one study, the difference between two contacts was 1.00 eV off, which is worse than the 0.42 eV of predicting none. AlGaN₂, BN, most compounds and interface energies are unchecked. That comparison came before the search was made to favour stoichiometric faces, and a rerun of most of its cases was still worse than predicting none. The calculated gaps of GaN and AlN are 3.15 and 5.61 eV, against a measured 3.43 (Liu et al., MRS Proceedings) and 6.02 (Physical Review B 82, 075208, 2010). So these values are this method's, and aren't known to be a real contact's.", "properties": {}}, "notes": ["every interface is clean and at 0 K; the search lets the outer 3 to 4 Å of each crystal mix, which for a reactive metal can take up most or all of the contact, as that may be only 11 Å thick", "the search is short and can miss the lowest arrangement, and the barriers have no image lowering or band bending", "the k-mesh is shifted to leave out the zone's centre, so states at a band's very edge aren't sampled; a negative barrier means that the Fermi level lies in the band, and its size is rough", "VASP supplied the band edges' small steps from the k-mesh to the true extrema, and the spin–orbit shift", "in choosing the cells, any more or less N than a stoichiometric face has was priced at whichever end of the semiconductor's range of chemical potentials favours it least"], "caution": "Some of these results are doubtful; see the notes after them.", "electron_barrier_eV": 1.04, "hole_barrier_eV": 2.11, "hse06_band_gap_eV": 3.15, "interface_energy_J_per_m2": 0.66, "interface_energy_with_no_reservoir_J_per_m2": 1.09, "values_are": "means over the cells", "cells_without_a_result": 0, "barrier_standard_error_eV": 0.19, "barrier_standard_error_is": "from the 0.27 eV by which such a contact's cells usually scatter", "chemical_potentials_against_the_elements_eV": {"Ga": -0.65, "N": -0.65, "Y": -0.92, "Si": -0.92}, "cells": [{"contact_face": "(001)", "contact_strains_percent": [-0.8, -1.6], "area_angstrom2": 66.2, "formula": "Ga64N64Si21Y21", "electron_barrier_eV": 0.93, "hole_barrier_eV": 2.23, "interface_energy_J_per_m2": 0.96, "k_mesh": [4, 4, 1], "largest_force_eV_per_angstrom": 0.073, "relaxation_settled": true, "thickest_mixed_layer_angstrom": 0.0, "contact_atoms": 42, "contact_atoms_over_3.6_angstrom_from_the_semiconductors": 30, "structure_from_the_learned_potential": {"lattice_angstrom": [[6.377, 5.194, 0.0], [-6.377, 5.194, 0.0], [1.07, 2.608, 36.339]], "species": ["Y", "Y", "Y", "Si", "Si", "Si", "Si", "Si", "Si", "Y", "Y", "Y", "N", "N", "Ga", "Ga", "Ga", "Ga", "N", "N", "N", "N", "N", "Ga", "Ga", "Ga", "N", "Ga", "Ga", "Ga", "Ga", "N", "N", "N", "Ga", "N", "N", "N", "N", "N", "Ga", "Ga", "Ga", "Ga", "Ga", "N", "Ga", "N", "Ga", "N", "Ga", "N", "Ga", "N", "Ga", "N", "Ga", "N", "Ga", "N", "Ga", "N", "Ga", "N", "Ga", "N", "Ga", "N", "Ga", "N", "Ga", "N", "Ga", "N", "Ga", "N", "Ga", "N", "Ga", "N", "Ga", "N", "Ga", "N", "Ga", "N", "Ga", "N", "Ga", "N", "Ga", "N", "Ga", "N", "Ga", "N", "Ga", "N", "Ga", "N", "Ga", "N", "Ga", "N", "Ga", "N", "Ga", "N", "Ga", "Ga", "Ga", "Ga", "N", "N", "N", "N", "N", "Ga", "N", "N", "N", "Ga", "Ga", "Ga", "Ga", "N", "Ga", "Ga", "Ga", "N", "N", "N", "N", "N", "Ga", "Ga", "Ga", "Ga", "N", "N", "Y", "Y", "Y", "Si", "Si", "Si", "Si", "Si", "Si", "Y", "Y", "Y", "Y", "Y", "Y", "Si", "Si", "Si", "Y", "Y", "Y", "Si", "Si", "Si", "Y", "Y", "Y", "Si", "Si", "Si"], "cartesian_positions_angstrom": [[-3.204, 4.938, -14.375], [1.068, 4.94, -14.322], [5.277, 4.942, -14.315], [-1.121, 7.22, -14.283], [1.088, 2.024, -14.283], [3.168, 7.19, -14.26], [-1.08, 5.624, -12.545], [-5.33, 5.63, -12.538], [3.174, 5.711, -12.338], [-1.074, 2.664, -12.208], [1.039, 7.856, -12.202], [3.176, 2.632, -11.954], [-1.654, 8.393, -10.175], [1.652, 3.199, -10.168], [-1.574, 5.184, -10.124], [-4.804, 5.183, -10.124], [4.737, 5.138, -10.115], [1.639, 5.138, -10.113], [-1.567, 3.231, -10.098], [1.565, 8.425, -10.098], [-3.19, 5.834, -9.239], [0.035, 5.825, -9.23], [-0.037, 0.63, -9.23], [3.187, 7.782, -9.232], [0.045, 2.595, -9.199], [-0.046, 7.79, -9.197], [3.189, 5.822, -9.151], [-3.188, 7.793, -9.073], [0.015, 5.182, -7.353], [-3.189, 5.166, -7.353], [-0.015, 10.377, -7.353], [-3.189, 3.222, -7.38], [0.017, 3.226, -7.368], [-0.018, 8.42, -7.367], [3.189, 5.2, -7.307], [3.188, 3.241, -7.295], [-1.592, 5.822, -6.458], [-4.786, 5.822, -6.458], [4.789, 5.836, -6.428], [1.587, 5.835, -6.429], [1.594, 7.791, -6.446], [-1.593, 2.598, -6.446], [1.583, 2.584, -6.409], [-1.583, 7.777, -6.408], [1.592, 5.196, -4.583], [1.592, 3.239, -4.594], [-1.593, 5.19, -4.593], [-1.594, 3.238, -4.611], [4.785, 5.196, -4.583], [-1.592, 8.433, -4.594], [-4.783, 5.19, -4.593], [1.593, 8.432, -4.611], [0.0, 2.599, -3.682], [0.0, 0.642, -3.682], [-3.188, 2.599, -3.682], [3.188, 5.836, -3.682], [3.188, 2.599, -3.682], [-3.188, 5.836, -3.682], [0.0, 7.792, -3.682], [0.0, 5.836, -3.682], [3.188, 5.196, -1.841], [3.188, 3.239, -1.841], [0.0, 5.196, -1.841], [0.0, 3.239, -1.841], [0.0, 0.002, -1.841], [0.0, 8.433, -1.841], [-3.188, 5.196, -1.841], [-3.188, 3.239, -1.841], [1.594, 2.599, -0.92], [-4.783, 5.836, -0.92], [-1.594, 2.599, -0.92], [4.783, 5.836, -0.92], [-1.594, 7.792, -0.92], [-1.594, 5.836, -0.92], [1.594, 7.792, -0.92], [1.594, 5.836, -0.92], [4.783, 5.196, 0.92], [-1.594, 8.433, 0.92], [1.594, 5.196, 0.92], [1.594, 3.239, 0.92], [-4.783, 5.196, 0.92], [1.594, 8.433, 0.92], [-1.594, 5.196, 0.92], [-1.594, 3.239, 0.92], [3.188, 2.599, 1.841], [-3.188, 5.836, 1.841], [0.0, 2.599, 1.841], [0.0, 0.642, 1.841], [0.0, 7.792, 1.841], [0.0, 5.836, 1.841], [-3.188, 2.599, 1.841], [3.188, 5.836, 1.841], [0.0, 0.002, 3.682], [0.0, 8.433, 3.682], [3.188, 5.196, 3.682], [3.188, 3.239, 3.682], [-3.188, 5.196, 3.682], [-3.188, 3.239, 3.682], [0.0, 5.196, 3.682], [0.0, 3.239, 3.682], [-1.596, 7.795, 4.584], [-1.597, 5.838, 4.594], [1.596, 2.596, 4.594], [-4.782, 5.837, 4.61], [1.597, 7.795, 4.584], [1.596, 5.838, 4.593], [-1.594, 2.596, 4.594], [4.781, 5.837, 4.61], [1.606, 5.187, 6.409], [-1.605, 5.188, 6.41], [4.782, 5.202, 6.445], [-4.781, 5.202, 6.446], [-1.601, 8.44, 6.428], [1.602, 8.44, 6.428], [1.598, 3.233, 6.458], [-1.597, 3.233, 6.458], [0.0, 5.847, 7.295], [0.001, 7.808, 7.308], [3.17, 5.833, 7.367], [-3.171, 5.832, 7.368], [-0.0, 0.635, 7.378], [3.174, 7.79, 7.354], [-3.172, 7.789, 7.354], [0.001, 2.58, 7.354], [0.002, 5.21, 9.074], [0.001, 8.433, 9.149], [3.142, 5.206, 9.198], [-3.142, 5.206, 9.2], [-0.0, 10.393, 9.23], [-3.224, 3.241, 9.23], [3.225, 3.241, 9.231], [0.0, 3.251, 9.24], [4.755, 5.842, 10.096], [-4.756, 5.842, 10.097], [-1.546, 7.754, 10.116], [1.55, 7.753, 10.117], [-1.614, 2.602, 10.126], [1.616, 2.602, 10.127], [-1.535, 5.813, 10.173], [1.536, 5.812, 10.175], [-0.009, 5.252, 11.953], [4.234, 5.281, 12.201], [-4.252, 5.282, 12.204], [-0.008, 8.328, 12.334], [-2.132, 3.05, 12.54], [2.117, 3.049, 12.544], [-0.01, 9.805, 14.26], [-2.093, 4.638, 14.288], [2.076, 4.639, 14.29], [2.095, 7.556, 14.315], [-2.111, 7.556, 14.319], [-0.008, 2.358, 14.376], [-0.009, 5.3, 16.27], [4.239, 5.284, 16.247], [-4.253, 5.285, 16.247], [-0.007, 8.246, 16.254], [-2.141, 3.055, 16.259], [2.122, 3.054, 16.258], [-0.011, 2.354, 18.168], [-2.133, 7.548, 18.169], [2.116, 7.549, 18.168], [-0.006, 9.792, 18.161], [-2.138, 4.599, 18.18], [2.117, 4.599, 18.172], [-0.003, 5.28, 20.096], [4.245, 5.295, 20.073], [-4.266, 5.282, 20.094], [-0.002, 8.244, 20.082], [-2.136, 3.046, 20.085], [2.112, 3.049, 20.084]]}, "structure_relaxed_in_r2scan": {"lattice_angstrom": [[6.377, 5.194, 0.0], [-6.377, 5.194, 0.0], [1.071, 2.626, 36.321]], "species": ["Y", "Y", "Y", "Si", "Si", "Si", "Si", "Si", "Si", "Y", "Y", "Y", "N", "N", "Ga", "Ga", "Ga", "Ga", "N", "N", "N", "N", "N", "Ga", "Ga", "Ga", "N", "Ga", "Ga", "Ga", "Ga", "N", "N", "N", "Ga", "N", "N", "N", "N", "N", "Ga", "Ga", "Ga", "Ga", "Ga", "N", "Ga", "N", "Ga", "N", "Ga", "N", "Ga", "N", "Ga", "N", "Ga", "N", "Ga", "N", "Ga", "N", "Ga", "N", "Ga", "N", "Ga", "N", "Ga", "N", "Ga", "N", "Ga", "N", "Ga", "N", "Ga", "N", "Ga", "N", "Ga", "N", "Ga", "N", "Ga", "N", "Ga", "N", "Ga", "N", "Ga", "N", "Ga", "N", "Ga", "N", "Ga", "N", "Ga", "N", "Ga", "N", "Ga", "N", "Ga", "N", "Ga", "N", "Ga", "Ga", "Ga", "Ga", "N", "N", "N", "N", "N", "Ga", "N", "N", "N", "Ga", "Ga", "Ga", "Ga", "N", "Ga", "Ga", "Ga", "N", "N", "N", "N", "N", "Ga", "Ga", "Ga", "Ga", "N", "N", "Y", "Y", "Y", "Si", "Si", "Si", "Si", "Si", "Si", "Y", "Y", "Y", "Y", "Y", "Y", "Si", "Si", "Si", "Y", "Y", "Y", "Si", "Si", "Si", "Y", "Y", "Y", "Si", "Si", "Si"], "cartesian_positions_angstrom": [[-3.201, 4.891, -14.362], [1.073, 4.89, -14.312], [5.274, 4.891, -14.301], [-1.119, 7.185, -14.263], [1.095, 1.987, -14.262], [3.171, 7.146, -14.199], [-1.073, 5.579, -12.525], [-5.331, 5.578, -12.52], [3.172, 5.665, -12.296], [-1.062, 2.621, -12.194], [1.03, 7.814, -12.188], [3.186, 2.591, -11.958], [-1.656, 8.413, -10.144], [1.656, 3.22, -10.143], [-1.566, 5.201, -10.15], [-4.811, 5.198, -10.149], [4.719, 5.156, -10.138], [1.659, 5.157, -10.138], [-1.566, 3.25, -10.08], [1.564, 8.443, -10.079], [-3.189, 5.854, -9.245], [0.043, 5.843, -9.23], [-0.043, 0.648, -9.229], [3.187, 7.799, -9.234], [0.046, 2.614, -9.204], [-0.047, 7.809, -9.2], [3.189, 5.844, -9.127], [-3.189, 7.818, -9.077], [0.018, 5.196, -7.375], [-3.189, 5.18, -7.382], [-0.018, 10.39, -7.374], [-3.189, 3.239, -7.362], [0.016, 3.241, -7.352], [-0.017, 8.436, -7.35], [3.189, 5.214, -7.313], [3.188, 3.254, -7.277], [-1.592, 5.832, -6.461], [-4.785, 5.832, -6.46], [4.792, 5.846, -6.421], [1.584, 5.846, -6.421], [1.593, 7.802, -6.45], [-1.593, 2.608, -6.45], [1.583, 2.594, -6.414], [-1.584, 7.787, -6.413], [1.591, 5.197, -4.593], [1.592, 3.24, -4.584], [-1.594, 5.193, -4.608], [-1.593, 3.24, -4.601], [4.786, 5.198, -4.593], [-1.592, 8.434, -4.584], [-4.783, 5.193, -4.608], [1.593, 8.434, -4.601], [0.0, 2.599, -3.682], [0.0, 0.642, -3.682], [-3.188, 2.599, -3.682], [3.188, 5.836, -3.682], [3.188, 2.599, -3.682], [-3.188, 5.836, -3.682], [0.0, 7.792, -3.682], [0.0, 5.836, -3.682], [3.188, 5.196, -1.841], [3.188, 3.239, -1.841], [0.0, 5.196, -1.841], [0.0, 3.239, -1.841], [0.0, 0.002, -1.841], [0.0, 8.433, -1.841], [-3.188, 5.196, -1.841], [-3.188, 3.239, -1.841], [1.594, 2.599, -0.92], [-4.783, 5.836, -0.92], [-1.594, 2.599, -0.92], [4.783, 5.836, -0.92], [-1.594, 7.792, -0.92], [-1.594, 5.836, -0.92], [1.594, 7.792, -0.92], [1.594, 5.836, -0.92], [4.783, 5.196, 0.92], [-1.594, 8.433, 0.92], [1.594, 5.196, 0.92], [1.594, 3.239, 0.92], [-4.783, 5.196, 0.92], [1.594, 8.433, 0.92], [-1.594, 5.196, 0.92], [-1.594, 3.239, 0.92], [3.188, 2.599, 1.841], [-3.188, 5.836, 1.841], [0.0, 2.599, 1.841], [0.0, 0.642, 1.841], [0.0, 7.792, 1.841], [0.0, 5.836, 1.841], [-3.188, 2.599, 1.841], [3.188, 5.836, 1.841], [0.0, 0.002, 3.682], [0.0, 8.433, 3.682], [3.188, 5.196, 3.682], [3.188, 3.239, 3.682], [-3.188, 5.196, 3.682], [-3.188, 3.239, 3.682], [0.0, 5.196, 3.682], [0.0, 3.239, 3.682], [-1.597, 7.796, 4.594], [-1.596, 5.839, 4.584], [1.595, 2.597, 4.609], [-4.782, 5.838, 4.601], [1.597, 7.796, 4.594], [1.596, 5.839, 4.584], [-1.595, 2.598, 4.609], [4.782, 5.838, 4.601], [1.604, 5.195, 6.414], [-1.605, 5.196, 6.414], [4.781, 5.21, 6.45], [-4.782, 5.21, 6.45], [-1.604, 8.448, 6.421], [1.603, 8.448, 6.421], [1.596, 3.24, 6.46], [-1.597, 3.24, 6.46], [-0.0, 5.857, 7.278], [-0.001, 7.818, 7.314], [3.171, 5.845, 7.351], [-3.172, 5.845, 7.351], [-0.001, 0.648, 7.362], [3.17, 7.799, 7.375], [-3.171, 7.799, 7.375], [-0.001, 2.59, 7.382], [0.0, 5.23, 9.078], [-0.001, 8.451, 9.127], [3.141, 5.221, 9.203], [-3.143, 5.221, 9.202], [-0.001, 10.405, 9.235], [-3.233, 3.255, 9.229], [3.229, 3.255, 9.23], [-0.002, 3.266, 9.244], [4.752, 5.858, 10.08], [-4.754, 5.857, 10.079], [-1.532, 7.764, 10.138], [1.529, 7.764, 10.14], [-1.625, 2.614, 10.15], [1.621, 2.613, 10.15], [-1.533, 5.828, 10.141], [1.532, 5.828, 10.146], [-0.011, 5.206, 11.96], [4.23, 5.235, 12.192], [-4.239, 5.236, 12.194], [-0.002, 8.28, 12.298], [-2.133, 3.001, 12.523], [2.124, 2.998, 12.524], [-0.004, 9.764, 14.201], [-2.088, 4.608, 14.263], [2.076, 4.606, 14.265], [2.097, 7.51, 14.314], [-2.105, 7.509, 14.306], [-0.007, 2.316, 14.365], [-0.008, 5.262, 16.249], [4.247, 5.248, 16.209], [-4.256, 5.251, 16.225], [-0.004, 8.21, 16.25], [-2.139, 3.025, 16.245], [2.126, 3.031, 16.248], [-0.01, 2.356, 18.169], [-2.128, 7.55, 18.156], [2.12, 7.552, 18.162], [-0.004, 9.786, 18.152], [-2.133, 4.592, 18.171], [2.12, 4.592, 18.162], [-0.008, 5.252, 20.115], [4.248, 5.266, 20.073], [-4.258, 5.255, 20.096], [0.002, 8.222, 20.08], [-2.133, 3.019, 20.074], [2.114, 3.035, 20.076]]}}, {"contact_face": "(010)", "contact_strains_percent": [6.9, -5.9], "area_angstrom2": 66.2, "formula": "Ga61N65Si24Y29", "electron_barrier_eV": 1.16, "hole_barrier_eV": 1.99, "interface_energy_J_per_m2": 0.36, "k_mesh": [4, 4, 1], "largest_force_eV_per_angstrom": 0.058, "relaxation_settled": true, "thickest_mixed_layer_angstrom": 2.7, "contact_atoms": 53, "contact_atoms_over_3.6_angstrom_from_the_semiconductors": 35, "structure_from_the_learned_potential": {"lattice_angstrom": [[3.188, 5.194, 0.0], [-9.565, 5.194, 0.0], [2.728, 1.894, 40.187]], "species": ["Si", "Si", "Si", "Si", "Y", "Y", "Y", "Y", "N", "Y", "Y", "Y", "Y", "N", "N", "Ga", "N", "N", "Ga", "N", "Ga", "Ga", "N", "N", "N", "Ga", "Ga", "Ga", "N", "N", "Ga", "Ga", "Ga", "N", "N", "N", "N", "Ga", "N", "N", "Ga", "Ga", "Ga", "Ga", "N", "Ga", "N", "Ga", "N", "Ga", "N", "Ga", "N", "Ga", "N", "Ga", "N", "Ga", "N", "Ga", "N", "Ga", "N", "Ga", "N", "Ga", "N", "Ga", "N", "Ga", "N", "Ga", "N", "Ga", "N", "Ga", "N", "Ga", "N", "Ga", "N", "Ga", "N", "Ga", "N", "Ga", "N", "Ga", "N", "Ga", "N", "Ga", "N", "Ga", "N", "Ga", "N", "Ga", "N", "Ga", "N", "Ga", "N", "Ga", "N", "Ga", "N", "Ga", "Ga", "N", "Ga", "N", "Ga", "N", "N", "N", "Ga", "N", "Ga", "Ga", "Ga", "N", "N", "Ga", "N", "N", "Ga", "N", "N", "Ga", "Ga", "N", "Ga", "Ga", "N", "N", "N", "Y", "Y", "Y", "Y", "Y", "Si", "Ga", "Si", "Si", "Si", "Si", "Si", "Si", "Si", "Y", "Y", "Y", "Y", "Y", "Y", "Y", "Y", "Si", "Si", "Si", "Si", "Si", "Si", "Si", "Si", "Y", "Y", "Y", "Y", "Y", "Y", "Y", "Y", "Si", "Si", "Si", "Si"], "cartesian_positions_angstrom": [[-4.391, 6.004, -14.75], [-8.366, 4.614, -14.776], [0.359, 3.328, -14.77], [-3.577, 2.144, -14.665], [-2.024, 4.789, -13.983], [-6.794, 7.175, -13.992], [2.009, 5.872, -13.945], [-5.987, 3.443, -13.907], [1.496, 5.492, -11.879], [0.236, 3.534, -11.798], [-3.232, 2.057, -11.673], [-8.115, 5.089, -10.65], [-4.686, 5.564, -10.624], [-4.771, 8.099, -10.302], [-4.656, 3.204, -10.281], [-1.64, 5.153, -10.213], [-1.567, 3.147, -10.139], [1.514, 3.186, -10.026], [1.588, 5.176, -9.96], [-6.471, 5.767, -9.308], [-3.085, 7.838, -9.319], [-6.39, 7.716, -9.245], [-0.041, 5.881, -9.217], [-3.071, 5.854, -9.173], [-0.042, 0.6, -9.139], [-0.044, 2.52, -9.052], [-3.205, 2.692, -9.044], [-6.386, 5.187, -7.449], [-3.174, 8.424, -7.431], [-6.373, 8.388, -7.394], [-3.179, 5.244, -7.35], [-0.025, 5.207, -7.333], [-6.367, 10.338, -7.322], [-0.013, 3.247, -7.295], [-3.18, 3.276, -7.272], [-4.802, 5.829, -6.472], [-7.961, 5.812, -6.448], [-4.767, 7.783, -6.478], [1.591, 5.824, -6.432], [-1.595, 5.857, -6.412], [-7.952, 7.768, -6.429], [-1.623, 7.812, -6.421], [-1.591, 2.585, -6.38], [-1.595, 5.201, -4.581], [-1.595, 3.246, -4.576], [1.593, 5.186, -4.584], [1.597, 3.233, -4.603], [-4.787, 5.207, -4.61], [-4.788, 3.25, -4.595], [-7.964, 5.186, -4.598], [-4.78, 8.422, -4.626], [-3.188, 2.599, -3.682], [0.0, 5.836, -3.682], [0.0, 2.599, -3.682], [0.0, 0.642, -3.682], [-3.188, 7.792, -3.682], [-3.188, 5.836, -3.682], [-6.377, 7.792, -3.682], [-6.377, 5.836, -3.682], [0.0, 5.196, -1.841], [0.0, 3.239, -1.841], [0.0, 0.002, -1.841], [-6.377, 8.433, -1.841], [-3.188, 5.196, -1.841], [-3.188, 3.239, -1.841], [-6.377, 5.196, -1.841], [-3.188, 8.433, -1.841], [-1.594, 2.599, -0.92], [1.594, 5.836, -0.92], [1.594, 2.599, -0.92], [-7.971, 5.836, -0.92], [-4.783, 2.599, -0.92], [-1.594, 5.836, -0.92], [-4.783, 7.792, -0.92], [-4.783, 5.836, -0.92], [1.594, 5.196, 0.92], [1.594, 3.239, 0.92], [-7.971, 5.196, 0.92], [-4.783, 8.433, 0.92], [-1.594, 5.196, 0.92], [-1.594, 3.239, 0.92], [-4.783, 5.196, 0.92], [-4.783, 3.239, 0.92], [0.0, 2.599, 1.841], [0.0, 0.642, 1.841], [-6.377, 7.792, 1.841], [-6.377, 5.836, 1.841], [-3.188, 2.599, 1.841], [0.0, 5.836, 1.841], [-3.188, 7.792, 1.841], [-3.188, 5.836, 1.841], [0.0, 0.002, 3.682], [-6.377, 8.433, 3.682], [-6.377, 5.196, 3.682], [-3.188, 8.433, 3.682], [0.0, 5.196, 3.682], [0.0, 3.239, 3.682], [-3.188, 5.196, 3.682], [-3.188, 3.239, 3.682], [1.594, 2.599, 4.584], [-7.976, 5.837, 4.608], [-4.781, 7.796, 4.583], [-4.785, 5.84, 4.593], [-1.591, 2.598, 4.595], [1.593, 5.836, 4.615], [-4.784, 2.598, 4.591], [-1.589, 5.836, 4.601], [-4.791, 5.194, 6.418], [-1.577, 5.192, 6.432], [1.599, 3.242, 6.421], [-7.988, 5.205, 6.449], [-4.778, 8.443, 6.42], [1.594, 5.199, 6.458], [-4.787, 3.239, 6.435], [-1.586, 3.236, 6.444], [-3.186, 5.848, 7.31], [-6.367, 7.801, 7.305], [-6.381, 5.845, 7.354], [-3.19, 2.587, 7.348], [-3.195, 7.802, 7.349], [0.016, 2.61, 7.356], [-0.001, 5.833, 7.398], [-0.014, 0.649, 7.412], [-3.168, 5.151, 9.088], [-6.344, 8.469, 9.157], [-3.208, 3.214, 9.159], [-6.395, 5.192, 9.177], [0.177, 3.304, 9.174], [-3.295, 8.454, 9.198], [0.024, 5.265, 9.266], [3.152, 5.241, 9.274], [-4.758, 5.77, 10.06], [-7.862, 7.782, 10.05], [-4.848, 7.758, 10.083], [-7.958, 5.861, 10.132], [-1.68, 5.589, 10.245], [1.586, 5.76, 10.351], [-1.616, 7.836, 10.51], [-1.485, 2.892, 10.525], [-3.794, 5.851, 12.076], [-7.775, 5.696, 12.359], [1.318, 4.902, 12.42], [-5.904, 8.079, 12.587], [-2.962, 3.125, 13.234], [-5.522, 4.147, 13.419], [-0.376, 2.233, 13.408], [-1.249, 6.004, 13.544], [-5.645, 6.403, 14.491], [-0.016, 0.328, 14.861], [-0.735, 4.102, 14.993], [-1.722, 7.776, 15.128], [-4.233, 8.992, 15.468], [-7.897, 7.938, 15.5], [-3.295, 5.165, 15.583], [-2.408, 1.465, 15.676], [-5.659, 6.528, 17.832], [3.148, 5.307, 17.858], [-0.837, 4.002, 17.916], [-1.675, 7.853, 17.949], [1.556, 2.684, 18.594], [0.754, 6.59, 18.674], [-3.265, 5.252, 18.64], [-4.071, 9.15, 18.605], [-7.636, 5.917, 20.125], [1.151, 4.634, 20.162], [-2.848, 3.333, 20.196], [-3.674, 7.189, 20.152], [-0.442, 2.036, 20.914], [-1.258, 5.92, 20.93], [-5.264, 4.605, 20.91], [-6.046, 8.501, 20.894], [-7.652, 5.889, 23.184], [1.124, 4.62, 23.189], [-2.835, 3.353, 23.22], [-3.653, 7.194, 23.199], [-0.47, 2.022, 23.946], [-1.256, 5.924, 23.978], [-5.248, 4.606, 23.929], [-6.042, 8.499, 23.92]]}, "structure_relaxed_in_r2scan": {"lattice_angstrom": [[3.188, 5.194, 0.0], [-9.565, 5.194, 0.0], [2.71, 1.928, 40.183]], "species": ["Si", "Si", "Si", "Si", "Y", "Y", "Y", "Y", "N", "Y", "Y", "Y", "Y", "N", "N", "Ga", "N", "N", "Ga", "N", "Ga", "Ga", "N", "N", "N", "Ga", "Ga", "Ga", "N", "N", "Ga", "Ga", "Ga", "N", "N", "N", "N", "Ga", "N", "N", "Ga", "Ga", "Ga", "Ga", "N", "Ga", "N", "Ga", "N", "Ga", "N", "Ga", "N", "Ga", "N", "Ga", "N", "Ga", "N", "Ga", "N", "Ga", "N", "Ga", "N", "Ga", "N", "Ga", "N", "Ga", "N", "Ga", "N", "Ga", "N", "Ga", "N", "Ga", "N", "Ga", "N", "Ga", "N", "Ga", "N", "Ga", "N", "Ga", "N", "Ga", "N", "Ga", "N", "Ga", "N", "Ga", "N", "Ga", "N", "Ga", "N", "Ga", "N", "Ga", "N", "Ga", "N", "Ga", "Ga", "N", "Ga", "N", "Ga", "N", "N", "N", "Ga", "N", "Ga", "Ga", "Ga", "N", "N", "Ga", "N", "N", "Ga", "N", "N", "Ga", "Ga", "N", "Ga", "Ga", "N", "N", "N", "Y", "Y", "Y", "Y", "Y", "Si", "Ga", "Si", "Si", "Si", "Si", "Si", "Si", "Si", "Y", "Y", "Y", "Y", "Y", "Y", "Y", "Y", "Si", "Si", "Si", "Si", "Si", "Si", "Si", "Si", "Y", "Y", "Y", "Y", "Y", "Y", "Y", "Y", "Si", "Si", "Si", "Si"], "cartesian_positions_angstrom": [[-4.384, 6.006, -14.697], [-8.348, 4.619, -14.724], [0.385, 3.338, -14.748], [-3.586, 2.142, -14.621], [-1.986, 4.788, -14.034], [-6.733, 7.246, -13.973], [2.004, 5.876, -13.941], [-6.004, 3.454, -13.87], [1.484, 5.5, -11.88], [0.202, 3.542, -11.803], [-3.216, 2.072, -11.686], [-8.116, 5.081, -10.638], [-4.69, 5.578, -10.603], [-4.775, 8.105, -10.293], [-4.657, 3.223, -10.283], [-1.628, 5.175, -10.212], [-1.566, 3.16, -10.143], [1.511, 3.178, -10.048], [1.584, 5.17, -9.962], [-6.465, 5.768, -9.29], [-3.08, 7.846, -9.315], [-6.4, 7.716, -9.246], [-0.034, 5.899, -9.202], [-3.066, 5.863, -9.161], [-0.041, 0.595, -9.134], [-0.047, 2.518, -9.065], [-3.199, 2.711, -9.054], [-6.387, 5.189, -7.442], [-3.175, 8.43, -7.42], [-6.379, 8.392, -7.386], [-3.177, 5.248, -7.349], [-0.026, 5.212, -7.344], [-6.37, 10.339, -7.325], [-0.014, 3.251, -7.298], [-3.181, 3.286, -7.269], [-4.799, 5.836, -6.467], [-7.965, 5.818, -6.448], [-4.771, 7.787, -6.479], [1.588, 5.828, -6.433], [-1.59, 5.861, -6.411], [-7.958, 7.772, -6.432], [-1.62, 7.815, -6.424], [-1.592, 2.589, -6.385], [-1.595, 5.202, -4.586], [-1.594, 3.246, -4.574], [1.592, 5.188, -4.591], [1.597, 3.234, -4.6], [-4.788, 5.207, -4.614], [-4.787, 3.25, -4.592], [-7.964, 5.187, -4.604], [-4.78, 8.424, -4.621], [-3.188, 2.599, -3.682], [0.0, 5.836, -3.682], [0.0, 2.599, -3.682], [0.0, 0.642, -3.682], [-3.188, 7.792, -3.682], [-3.188, 5.836, -3.682], [-6.377, 7.792, -3.682], [-6.377, 5.836, -3.682], [0.0, 5.196, -1.841], [0.0, 3.239, -1.841], [0.0, 0.002, -1.841], [-6.377, 8.433, -1.841], [-3.188, 5.196, -1.841], [-3.188, 3.239, -1.841], [-6.377, 5.196, -1.841], [-3.188, 8.433, -1.841], [-1.594, 2.599, -0.92], [1.594, 5.836, -0.92], [1.594, 2.599, -0.92], [-7.971, 5.836, -0.92], [-4.783, 2.599, -0.92], [-1.594, 5.836, -0.92], [-4.783, 7.792, -0.92], [-4.783, 5.836, -0.92], [1.594, 5.196, 0.92], [1.594, 3.239, 0.92], [-7.971, 5.196, 0.92], [-4.783, 8.433, 0.92], [-1.594, 5.196, 0.92], [-1.594, 3.239, 0.92], [-4.783, 5.196, 0.92], [-4.783, 3.239, 0.92], [0.0, 2.599, 1.841], [0.0, 0.642, 1.841], [-6.377, 7.792, 1.841], [-6.377, 5.836, 1.841], [-3.188, 2.599, 1.841], [0.0, 5.836, 1.841], [-3.188, 7.792, 1.841], [-3.188, 5.836, 1.841], [0.0, 0.002, 3.682], [-6.377, 8.433, 3.682], [-6.377, 5.196, 3.682], [-3.188, 8.433, 3.682], [0.0, 5.196, 3.682], [0.0, 3.239, 3.682], [-3.188, 5.196, 3.682], [-3.188, 3.239, 3.682], [1.594, 2.595, 4.588], [-7.976, 5.833, 4.605], [-4.781, 7.792, 4.587], [-4.785, 5.836, 4.587], [-1.591, 2.594, 4.602], [1.594, 5.832, 4.61], [-4.783, 2.594, 4.597], [-1.588, 5.833, 4.596], [-4.788, 5.184, 6.417], [-1.573, 5.183, 6.43], [1.602, 3.232, 6.42], [-7.985, 5.193, 6.449], [-4.776, 8.432, 6.42], [1.598, 5.189, 6.454], [-4.782, 3.231, 6.438], [-1.58, 3.229, 6.449], [-3.181, 5.833, 7.295], [-6.366, 7.784, 7.307], [-6.378, 5.83, 7.341], [-3.186, 2.572, 7.355], [-3.19, 7.784, 7.35], [0.022, 2.593, 7.362], [0.006, 5.821, 7.383], [-0.011, 0.637, 7.401], [-3.162, 5.127, 9.082], [-6.34, 8.446, 9.144], [-3.202, 3.182, 9.165], [-6.391, 5.168, 9.178], [0.189, 3.287, 9.172], [-3.275, 8.427, 9.191], [0.036, 5.252, 9.26], [3.156, 5.215, 9.274], [-4.749, 5.745, 10.04], [-7.848, 7.734, 10.042], [-4.844, 7.738, 10.072], [-7.956, 5.821, 10.121], [-1.667, 5.576, 10.214], [1.592, 5.752, 10.344], [-1.609, 7.81, 10.524], [-1.468, 2.886, 10.53], [-3.797, 5.836, 12.06], [-7.825, 5.677, 12.387], [1.326, 4.922, 12.426], [-5.97, 8.057, 12.489], [-2.976, 3.118, 13.204], [-5.582, 4.204, 13.412], [-0.393, 2.266, 13.454], [-1.266, 6.022, 13.521], [-5.659, 6.482, 14.43], [-0.044, 0.374, 14.92], [-0.77, 4.163, 15.049], [-1.737, 7.822, 15.114], [-4.259, 9.039, 15.486], [-7.947, 7.964, 15.565], [-3.324, 5.218, 15.591], [-2.436, 1.509, 15.689], [-5.664, 6.589, 17.847], [3.118, 5.317, 17.875], [-0.852, 4.054, 17.94], [-1.696, 7.875, 17.945], [1.538, 2.703, 18.596], [0.731, 6.618, 18.678], [-3.284, 5.289, 18.633], [-4.071, 9.195, 18.611], [-7.637, 5.95, 20.156], [1.129, 4.668, 20.199], [-2.867, 3.35, 20.214], [-3.69, 7.233, 20.18], [-0.462, 2.044, 20.914], [-1.28, 5.963, 20.938], [-5.265, 4.638, 20.914], [-6.06, 8.541, 20.914], [-7.659, 5.93, 23.202], [1.111, 4.602, 23.196], [-2.86, 3.412, 23.233], [-3.655, 7.214, 23.216], [-0.49, 2.061, 23.88], [-1.255, 5.954, 23.98], [-5.27, 4.655, 23.91], [-6.04, 8.526, 23.919]]}}], "notes_on_the_results": {"notes": ["in 1 of its 2 cells the two crystals have mixed, so the interface isn't abrupt: the barrier there is that of the mixed layer found, and not of the contact's own crystal and face, and the interface energy includes the heat of that reaction, as far as this thin cell and short search let it go", "the search could add or remove atoms at the chemical potentials given, as if from a reservoir, and the interface energy includes what that gained; had the two crystals been their only source, with pure elements left over, the same cells would give 1.09 J/m², or less if those elements reacted in turn"]}, "run_times": ["structure search with the learned potential PET-MAD, 2 runs (170 to 179 atoms): 816 to 833 s each on 16 vCPUs (AMD EPYC).", "r²SCAN relaxation in our DFT code, 2 runs (170 to 179 atoms): 182 to 184 s each on 16 vCPUs (AMD EPYC).", "r²SCAN single point in our DFT code (170 atoms): 821 s on 16 vCPUs (AMD EPYC).", "r²SCAN single point in our DFT code (179 atoms): 277 s on 16 vCPUs (AMD EPYC)."]}